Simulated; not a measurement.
{"formula": "FeF3", "space_group": "R-3c", "property": "altermagnetism and spin splitting", "method": {"name": "r²SCAN+U (U = 2.5 eV on Fe)", "program": "dft", "known_error": "Its classing of a given order agreed with a second analysis for all 137 antiferromagnets in our tests, and r²SCAN overstated the largest splitting by 40% in the one metal that we set against photoemission (Yang et al., arXiv:2405.12575)."}, "notes": ["In the calculated order, spins are opposed in all of the Fe–Fe pairs at 3.72 Å and in none at 5.15 Å. The real crystal's pattern can be another.", "A mean splitting is over a k-mesh with points where symmetry allows no splitting, which in our tests made it typically 5% too low, and can hide most of a small one.", "The search can miss an order that alternates from cell to cell, which would be no altermagnet. In our tests on 166 altermagnets that such a search had put below all other sorts of order, a missed one cut that lead by over 25% in a quarter of them, and lay below the altermagnet in two.", "The remaining notes are on the crystal's structure and ground state.", "In our tests on five chlorides and bromides, the gap in r²SCAN with a U was up to 1.5 eV too narrow. We have tested no fluoride, whose gap may be several eV too narrow.", "r²SCAN+U can choose the wrong magnetic order, or give one to a crystal that really has none."], "values": {"is_altermagnet": true, "largest_spin_moment_within_a_sphere_μB": 4.08, "wave_type": "g", "mean_splitting_in_the_top_1_eV_of_filled_states_eV": 0.014, "mean_splitting_in_the_bottom_1_eV_of_empty_states_eV": 0.003, "largest_splitting_in_those_filled_states_eV": 0.144, "is_clearly_below_other_sorts_of_order": true, "best_other_order_less_best_altermagnet_meV_per_magnetic_atom": 41}, "measured": ["Measured: ordered moment 4.45 μB (rhombohedral, for Fe, neutron diffraction)."], "structure": {"cell": {"a": 5.147, "c": 13.417}, "sites": [["Fe", "6b", 0, 0, 0], ["F", "18e", 0.3977, 0, 0.25]], "relaxed_in": "r²SCAN+U (U = 2.5 eV on Fe)", "starting_structure": "a measured one from the Crystallography Open Database"}, "ground_state": {"method": "r²SCAN+U", "program": "dft", "energy_above_hull_meV_per_atom": 0, "magnetic_order": "antiferromagnetic"}, "notes_on_the_results": {"notes": ["It is an altermagnet, of g-wave type. No translation or inversion takes one spin's atoms to the other's, but a twofold rotation does. So the two spins' bands are split, with a sign that changes across four surfaces through Γ. Of the orders that were searched, the best that isn't an altermagnet lies 41 meV per Fe higher. That compares the best order of each sort on the structure and k-points of the search's rougher runs, and so leaves out what each gains by relaxing.", "The splittings leave out spin–orbit coupling, and are between each band and the same band of the other spin at its k-point. The largest splitting found in the top 1 eV of the filled states is 0.14 eV, between −1.11 and −0.96 eV from the valence top, at a point near k = (0.38, 0.13, 1). Bands are paired in order of energy, which understates a splitting where they cross. Here k is in the reciprocal axes of the conventional cell."]}}